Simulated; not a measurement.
{"formula": "NdPdAs", "space_group": "P6_3/mmc", "property": "band gap", "method": {"name": "HSE06, without phonons or spin–orbit coupling", "program": "our DFT code", "known_error": "In our tests HSE06 closed several narrow gaps, of up to 0.3 eV, and an optical one of 0.75 eV. A zero can also be false where the real crystal has a lower symmetry."}, "notes": ["The remaining notes are on the crystal's structure and ground state.", "Nd is calculated as trivalent, with its 4f electrons held in the core, so their moment and levels are left out. Its PAW file is pslibrary's, regenerated with an added f projector that was set by agreement with VASP."], "values": {"band_gap_eV": 0.0}, "structure": {"cell": {"a": 4.353, "c": 7.852}, "sites": [["Nd", "2a", 0, 0, 0], ["Pd", "2c", "1/3", "2/3", 0.25], ["As", "2d", "1/3", "2/3", 0.75]], "relaxed_in": "r²SCAN", "starting_structure": "a calculated one from the Materials Project"}, "ground_state": {"method": "r²SCAN", "program": "our DFT code", "energy_above_hull_meV_per_atom": 0, "band_gap_eV": 0.0, "magnetic_order_without_4f_moments": "none"}, "run_times": {"this_property": ["Our DFT code, HSE06 single point with band energies (6 atoms, 144 k-points, bands at 3 k-points): 78 s on 16 vCPUs (AMD EPYC)."]}}